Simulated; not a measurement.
{"title": "The resistivity that dilute Ta adds to Al", "method": "Plane-wave PAW DFT in our DFT code, at 570 eV with a Fermi–Dirac smearing of 0.1 eV. In a small cell of 64 sites, r²SCAN relaxed each defect from one or more shaken starts with no symmetry, and the lowest end was searched for lower electronic and magnetic states in each functional but LAK, which is run without spin, and only where r²SCAN finds no moment. A moment that gains under 0.01 eV is dropped. That form, and up to two within 0.2 eV of it, were then relaxed with their symmetry held in a large cell of 216 sites at the crystal's own lattice, which chose between them. The resistivity is that of a lone defect in the infinite metal, to all orders in the large cell's self-consistent potential (on 4×4×4 k-points), and is averaged over its equivalent sites and orientations. One at.% is one defect for each 100 of the crystal's atoms. PBEsol, RPBE and LAK take the same structure, scaled to their own volume of the crystal. It's the cold, dilute limit, with no phonons, clusters or Kondo effect, and with no spin–orbit coupling unless that is named.", "our tests": "In our r²SCAN tests on about ten symmetric defects in six good metals, a denser mesh or a smearing of 0.04 eV changed the resistivity by at most 2%, and a cell of half the size by at most 4% (or 5% for one very weak scatterer). On 28 impurities' places, about twice as many fresh starts of the same kinds found nothing lower by more than about 0.01 eV, but other kinds of start often did. The functionals' spread is no bound on the error. Where H, B, C, N, O, F, P, S, Cl or Ar stands for a host atom, it was also searched from farther off that site. That found a lower form or pair at about one site in five, as their records say. Other guests had that search only in a few roomy hosts. About 600 of the searched sites also had a wider search in VASP, which led to a still lower form or pair at about 4% of them, so some of the rest probably have one too.", "lab check": "This method passed its lab check on elemental metals. The main method differed from the measured residual resistivities of 67 solutes and vacancies, in 12 elemental metals, by 30% on average, where our limit for passing is 35%. The 6 vacancies were off by a factor of 1.6 on average (5 too high), and the 12 solutes in cobalt by a factor of 1.6 on average (11 too low). The worst was a magnetic solute, too low by a factor of 4.9 in r²SCAN, but within a quarter in three other functionals. The main method differed from 6 less certain values, among them Ru's only two, by a factor of 2.3 on average. We found no measurement for Rh, Ir or a compound.", "host": {"formula": "Al", "structure": "fcc", "space group": "Fm-3m (225)", "a, b and c in r²SCAN, Å": [3.995, 3.995, 3.995]}, "defects": [{"defect": "Ta on the Al site", "the added resistivity in the dilute limit, in µΩ·cm per at.%, as a mean over directions": {"r²SCAN": 7.5, "PBEsol": 6.85, "RPBE": 6.72, "LAK": 7.85}, "the methods' range, as % of their mean": 16, "that resistivity from the small cell, in r²SCAN": {"relaxed": 7.46, "with the host's atoms left on their sites": 7.46, "relaxed, with spin–orbit coupling": 7.41}, "the relaxed defect, in r²SCAN": {"nearest atoms' distances from it, Å (and those of their sites in the perfect crystal)": ["12 Al at 2.81 (2.83)"], "largest move of a host atom, Å": 0.04, "swelling of the crystal at a fixed number of sites, Å³, from the stress": 2.1}, "search": {"starts": 1}}], "series": ["The resistivity of Ta in place of an atom in conductors for wiring", "The resistivity of foreign atoms on the Al site of Al"], "structures, in r²SCAN": {"crystal": {"primitive vectors, Å": [[0.0, 1.9977, 1.9977], [1.9977, 0.0, 1.9977], [1.9977, 1.9977, 0.0]], "atoms, Å": ["Al 0 0 0"], "supercell, in primitive vectors": [[6, 0, 0], [0, 6, 0], [0, 0, 6]]}, "Ta on the Al site": {"place in the crystal, Å": [0.0, 0.0, 0.0], "nearest atoms, from there": ["Ta 0 0 0", "Al 1.986 1.986 0", "Al -1.986 -1.986 0", "Al 1.986 0 1.986", "Al 0 -1.986 1.986", "Al -1.986 0 -1.986", "Al 0 1.986 -1.986", "Al 0 1.986 1.986", "Al -1.986 0 1.986", "Al -1.986 1.986 0", "Al 0 -1.986 -1.986", "Al 1.986 0 -1.986", "Al 1.986 -1.986 0", "Al 0 0 4.031", "Al 0 4.031 0", "Al -4.031 0 0", "Al 4.031 0 0", "Al 0 -4.031 0", "Al 0 0 -4.031"]}}, "run_times": ["r²SCAN relaxation of the perfect crystal in our DFT code (1 atoms): 3 s on 8 vCPUs (AMD EPYC).", "r²SCAN relaxations from several starts, without symmetry, in our DFT code (64 atoms): 69 s on 16 vCPUs (AMD EPYC).", "r²SCAN search for lower electronic states in our DFT code (64 atoms): 46 s on 16 vCPUs (AMD EPYC).", "PBEsol stresses of the perfect crystal, for its volume, in our DFT code (1 atoms): 5 s on 8 vCPUs (AMD EPYC).", "PBEsol search for lower electronic states in our DFT code (64 atoms): 39 s on 16 vCPUs (AMD EPYC).", "RPBE stresses of the perfect crystal, for its volume, in our DFT code (1 atoms): 6 s on 8 vCPUs (AMD EPYC).", "RPBE search for lower electronic states in our DFT code (64 atoms): 39 s on 16 vCPUs (AMD EPYC).", "r²SCAN relaxation in our DFT code (216 atoms): 34 s on 16 vCPUs (AMD EPYC).", "r²SCAN residual resistivity in our DFT code, 3 runs (64 to 216 atoms): 21 to 126 s each on 16 vCPUs (AMD EPYC).", "PBEsol residual resistivity in our DFT code (216 atoms): 108 s on 16 vCPUs (AMD EPYC).", "RPBE residual resistivity in our DFT code (216 atoms): 106 s on 16 vCPUs (AMD EPYC).", "LAK stresses of the perfect crystal, for its volume, in our DFT code (1 atoms): 6 s on 8 vCPUs (AMD EPYC).", "LAK residual resistivity in our DFT code (216 atoms): 149 s on 16 vCPUs (AMD EPYC).", "r²SCAN+SOC residual resistivity in our DFT code (64 atoms): 110 s on 16 vCPUs (AMD EPYC).", "r²SCAN single point on the perfect supercell in our DFT code, 2 runs (64 to 216 atoms): 6 to 13 s each on 16 vCPUs (AMD EPYC).", "PBEsol single point on the perfect supercell in our DFT code (216 atoms): 13 s on 16 vCPUs (AMD EPYC).", "RPBE single point on the perfect supercell in our DFT code (216 atoms): 14 s on 16 vCPUs (AMD EPYC).", "r²SCAN stresses of the perfect crystal, for its volume, in our DFT code (1 atoms): 4 s on 8 vCPUs (AMD EPYC)."]}